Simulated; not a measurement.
{"formula": "KCaF3", "space_group": "Pnma", "property": "doping limits", "method": {"name": "r²SCAN supercells of the charged native defects, at one k-point, corrected for their size, and set against HSE06's band edges", "program": "VASP 6.6.1, with our DFT code for the band edges and the permittivity, and pydefect 0.10.1 for the correction", "known_error": "Where two crystals' limits differed by 0.75 eV or more, the one with the lower value had reached the higher measured carrier density in 26 of 26 p-type pairs, mostly against three oxides, and 36 of 47 n-type ones, and in wide gaps the limits can be too hopeful by 0.7 eV or more."}, "notes": ["The limits are from vacancies of K, Ca and F; interstitial K, Ca and F; the antisites F on K, F on Ca, K on F, Ca on F, Ca on K and K on Ca. Net charges are in brackets, with any spin. With its electrons paired, each is taken at its usual charges, or, if it has none, at growing charges of both signs, up to one that is too great for it, and beyond 4 only as far as its ions' full charges lead. Unpaired electrons are tried where one of those states has a level for them. A listed state needn't be the defect's stable one anywhere in the gap, and at a high charge may include carriers that the host traps beside it. The supercell has 80 atoms, and its images lie 12.2 Å apart. There, at one mean-value k-point, away from Γ, VASP relaxed 69 defect structures with PBEsol, and then, with r²SCAN, each defect's best at each charge that it held. A relaxation stops, often at its first step in the second functional, once it is predicted to gain under 4 meV more in the first or 8 meV in the second, and that gain is counted. One that runs out of steps may have up to 50 meV left. The size correction (after Kumagai and Oba) uses a static permittivity of 7.2 to 10.0 by axis.", "A limit is the Fermi level at which the first of these native defects costs nothing, and says nothing of whether a dopant dissolves or is shallow. The growth may be as rich in F as the element is at 0 K, and isn't limited by the hot gas.", "The remaining notes are on the crystal's structure and ground state.", "The gap of a halide in r²SCAN is typically 25 to 35% too narrow, by our tests."], "caution": "Some of these results are doubtful; see the notes after them.", "structure": {"cell": {"a": 6.227, "b": 8.697, "c": 6.113}, "sites": [["K", "4c", 0.0422, 0.25, 0.4891], ["Ca", "4a", 0, 0, 0], ["F", "4c", 0.4719, 0.25, 0.5831], ["F", "8d", 0.2096, 0.5443, 0.708]], "relaxed_in": "r²SCAN", "starting_structure": "a calculated one from the Materials Project"}, "values": {"host_band_gap_eV": 8.96, "p_type_limit_above_valence_band_eV": 0.94, "n_type_limit_below_conduction_band_eV": 0.54, "growth_for_these_limits": "the best for each doping", "are_only_lower_bounds": true}, "ground_state": {"method": "r²SCAN", "program": "our DFT code", "energy_above_hull_meV_per_atom": 1, "magnetic_order": "none"}, "notes_on_the_results": {"notes": ["Aligned by the mean electrostatic potential, HSE06's valence-band top lies 1.04 eV below r²SCAN's, and its conduction-band bottom 0.26 eV above r²SCAN's, whose gap is 7.66 eV with the supercell's settings. The chemical potentials are bounded by the crystal's competing phases, calculated in our DFT code with r²SCAN at 0 K. Any lower form of its own formula is ignored. These energies put the crystal 1 meV per atom above its competing phases of other formulas, which is within the functional's error, so it is taken as level with them, which narrows the chemical potentials' range or fixes them.", "p-type limit: 0.94 eV, counted from the valence-band top into the gap. With the Fermi level there, Ca on K (+) costs nothing. This is with chemical potentials, counted from the elements at 0 K, of −5.57 eV for K, −12.16 eV for Ca and −0.29 eV for F, in equilibrium with solid CaF₂ from the Materials Project, solid KF from the Materials Project and solid KF₂ from our own calculations. The limit depends on how stable solid KF₂ really is, for which only a predicted structure was used.", "In that growth, with the Fermi level at the valence-band top, the formation energies, in the order in which the donors would pin it, are −0.94 eV for Ca on K (+), −0.34 eV for interstitial F (+), −0.28 eV for the F vacancy (+), 0.08 eV for interstitial Ca (2+), 0.44 eV for K on F (2+), 0.32 eV for interstitial K (+), 1.30 eV for Ca on F (3+), 1.78 eV for F on Ca (+, spin 1), 6.76 eV for Ca on F (2+, spin 1/2), 6.93 eV for K on F (+, spin 1/2) and 13.75 eV for Ca on F (+). For a lower form of Ca on F (3+) there is only a rough estimate from PBEsol, by which it would pin the Fermi level later. Ca on K (+) has 8 F at 2.33 to 2.88 Å, where K had 8 F at 2.65 to 3.07 Å.", "n-type limit: 0.54 eV, counted from the conduction-band bottom into the gap. With the Fermi level there, the K vacancy (−) costs nothing. This is with chemical potentials, counted from the elements at 0 K, of 0.00 eV for K, −1.02 eV for Ca and −5.86 eV for F, in equilibrium with elemental K, solid CaF₂ from the Materials Project and solid KF from the Materials Project.", "In that growth, with the Fermi level at the conduction-band bottom, the formation energies, in the order in which the acceptors would pin it, are −0.54 eV for the K vacancy (−), −0.35 eV for interstitial F (−), −0.46 eV for F on K (2−), −0.21 eV for K on Ca (−), −0.18 eV for the Ca vacancy (2−), −0.26 eV for F on Ca (3−), 0.46 eV for the F vacancy (−), 5.65 eV for F on Ca (2−, spin 1/2), 5.36 eV for F on K (−, spin 1/2), 6.60 eV for the Ca vacancy (−, spin 1/2) and 12.04 eV for F on Ca (−). For K on F (2−), K on F (4−), Ca on F (−) and Ca on F (3−) there is only a rough estimate from PBEsol, by which each would pin the Fermi level later. Around the K vacancy (−), its 8 nearest F (at first 2.65 to 3.07 Å away) move about 0.2 Å outwards.", "HSE06 often falls short in a gap this wide. DD-RSH-CAM, a hybrid whose exact exchange follows the crystal's screening in r²SCAN, puts the band edges 13.3 eV apart, by our DFT code and without spin–orbit coupling. With its edges in place of HSE06's, the same defects would give a p-type limit of 4.18 eV and an n-type limit of 1.65 eV. That can't be trusted across so large a difference, but the limits from HSE06 are probably too hopeful.", "F on K (2+), F on K (+), F on Ca (3+), F on Ca (2+), K on F (4+) and K on F (3+) are left out, since each doesn't hold that charge here, and takes electrons from the valence band or from distant atoms. F on K (4−) and F on K (3−) are left out, since each doesn't hold that charge here, and gives electrons to the conduction band or to distant atoms. Whether a defect holds a charge was tested only in PBEsol or r²SCAN, so a state that is left out might be held with the Fermi level between r²SCAN's band edge and HSE06's. The p-type limit lies beyond r²SCAN's own band edge, so such a state could pin the Fermi level sooner.", "A self-trapped hole in the perfect crystal, which isn't counted here, costs nothing with the Fermi level 1.85 eV above the valence-band top, so by this method it pins the Fermi level there first.", "The remaining notes are on the crystal's structure and ground state.", "Learned potentials relaxed some other structures of this formula and put them higher, and DFT didn't calculate them, so one may still be lower."]}, "run_times": {"this_property": ["Our DFT code, r²SCAN single point (20 atoms, 36 k-points): 8 s on 4 vCPUs (AMD EPYC).", "Our DFT code, HSE06 single point with band energies (20 atoms, 3×3×3 k-mesh, bands at 2 k-points): 80 s on 16 vCPUs (AMD EPYC).", "Our DFT code, r²SCAN single point with band energies (20 atoms, 64 k-points, bands at 4 k-points): 18 s on 4 vCPUs (AMD EPYC).", "Our DFT code, r²SCAN DFPT Γ-point phonons, permittivity and Born charges with their ground state (20 atoms, 36 k-points, further k-points of its own for the field's response): 34 s on 16 vCPUs (AMD EPYC).", "pydefect, finite-size charge corrections, 93 runs: 2 to 4 s each on 4 vCPUs, summing to 3.5 min.", "Our DFT code, r²SCAN DFPT permittivity and Born charges with their ground state (20 atoms, 36 k-points, further k-points of its own for the field's response): 13 s on 16 vCPUs (AMD EPYC).", "Our DFT code, RPA@r²SCAN dielectric matrix at one q-point with its ground state (20 atoms, 2 k-points, 1,381 empty bands, 150 eV screening cutoff): 41 s on 16 vCPUs (Intel Xeon).", "Our DFT code, DD-RSH-CAM single point (20 atoms, 3×3×3 k-mesh): 65 s on 16 vCPUs (Intel Xeon).", "Our DFT code, DD-RSH-CAM's screened stand-in single point with band energies (20 atoms, 3×3×3 k-mesh, bands at 2 k-points): 2.3 min on 16 vCPUs (Intel Xeon).", "Its runs, timed or not, include those on the perfect crystal, and any on an element, but not those behind its hull of competing phases."]}}